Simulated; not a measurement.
{"formula": "Fe2P2O7", "space_group": "C2/m", "property": "refractive index and optical absorption", "method": {"name": "r²SCAN+U by independent particles, moved to HSE06's gap, without excitons, local fields, phonons or spin–orbit coupling", "program": "dft", "known_error": "We have no test on magnets, and in our tests on 54 other crystals with direct gaps over 1.2 eV, it missed the refractive index measured below the gap by 3% on average."}, "notes": ["In a magnet one shift for all transitions is crude, and those within an ion's own shell, which colour many such crystals, are missing.", "The onsets share the error of HSE06's gap. In our tests on 44 magnetic insulators of 3d metals, HSE06 missed the measured gap, mostly an edge of absorption, by 0.7 eV on average, and was usually too wide.", "The remaining notes are on the crystal's structure and ground state.", "A measured crystal that otherwise matches it is reported with a distortion to a lower symmetry, which the calculated one lacks.", "In our tests on oxides, the gap in r²SCAN with a U missed measured ones by 0.5 eV on average, and was about as often too wide as too narrow.", "r²SCAN+U can choose the wrong magnetic order, or give one to a crystal that really has none."], "caution": "Some of these results are doubtful; see the notes after them.", "values": {"refractive_index_at_long_wavelengths": 1.73, "electronic_permittivity": 2.98, "refractive_index_at_589_nm": 1.74, "refractive_index_at_589_nm_by_polarisation": {"at 31° from a": 1.73, "at 10° from b": 1.75, "at 46° from c": 1.76}, "birefringence_at_long_wavelengths": 0.025, "birefringence_at_589_nm": 0.028, "abbe_number": 57, "onset_of_direct_absorption_at_1_per_μm_eV": 4.18, "onset_above_band_gap_eV": 0.16, "onset_of_direct_absorption_at_10_per_μm_eV": 6.62, "direct_absorption_at_589_nm_per_μm": 0, "efficiency_of_an_ideal_solar_cell_0.5_μm_thick_by_direct_absorption_percent": 0.0}, "structure": {"cell": {"a": 6.621, "b": 8.561, "c": 4.449, "beta": 103.97}, "sites": [["Fe", "4g", 0, 0.3075, 0], ["P", "4i", 0.2153, 0, 0.4067], ["O", "2c", 0, 0, 0.5], ["O", "4i", 0.3769, 0, 0.7149], ["O", "8j", 0.2219, 0.1477, 0.2184]], "relaxed_in": "r²SCAN+U (U = 2.5 eV on Fe)", "starting_structure": "a guess, made by putting other elements into another crystal's structure, and relaxing or resizing it with learned potentials"}, "ground_state": {"method": "r²SCAN+U", "program": "dft", "energy_above_hull_meV_per_atom": 8, "magnetic_order": "antiferromagnetic"}, "notes_on_the_results": {"notes": ["Every transition is moved up by 0.78 eV, which makes the least direct gap 4.06 eV, as in HSE06. The band gap in HSE06 is 4.01 eV, and without phonons nothing is absorbed between the two.", "The transition across r²SCAN+U's least direct gap is forbidden or nearly so: its Kane energy 2|p|²/m is under 0.01 eV. No transition at that point up to 3.0 eV higher has a mean Kane energy of 1 eV.", "Some polarisation reaches 1 per μm at 4.14 eV, but from 4.52 to 5.18 eV none does, and only at 5.26 eV do they all. The first polarisation lies nearly perpendicular to the ac plane and the last at 35° from b, 33° apart. In between, the strongest absorption falls back to 0.00 per μm, at 4.62 eV.", "A weaker band lies below the main absorption, and the onset at 1 per μm may be either's.", "The remaining notes are on the crystal's structure and ground state.", "The crystal lies 8 meV per atom above another structure of this formula, a measured one (COD 4000291) in space group P2_1/c."]}, "run_times": {"this_property": ["HSE06 single point with band energies (22 atoms, 24 k-points, bands at 6 k-points, spin-polarised): 72 s on 16 vCPUs (Intel Xeon).", "r²SCAN+U single point with independent-particle optics (22 atoms, 192 k-points, 96-point k-mesh for the optics, 162 bands, k·p interpolation between the k-points, spin-polarised): 41 s on 16 vCPUs (AMD EPYC).", "r²SCAN+U single point with independent-particle optics (22 atoms, 192 k-points, 1 k-point for the optics, 53 empty bands, spin-polarised): 86 s on 16 vCPUs (Intel Xeon).", "Together these used 53 vCPU-minutes."]}}